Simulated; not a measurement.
{"subject": "A step of wet etching: the Si–Si bond of Si(OH)₃–SiH₃, attacked in water by water, with 1 further water molecule", "context": "The cluster is a free molecule that stands for one site of silicon, with no lattice to hold it. The etchant is met in rinses and every aqueous bath. Clusters and etchants are crossed systematically, so this needn't be a workable etch, and one step's rate isn't a film's etch rate.", "cluster_smiles": "O[Si:1](O)(O)[SiH3:2]", "etchant_smiles": "[OH2:3]", "numbered_atoms": "1 is the centre, 2 leaves it, and 3 or an atom like it attacks. Protons on N, O, S and halogens are free to move, so the names are of the starting forms.", "total_charge": 0, "method": {"search": "A learned potential (OrbMol-v2), with a correction for the solvent that we fitted to DFT, searched at random for the complexes, intermediates and saddles, with protons passing directly or by way of the other molecules. It kept only paths on which the named etchant breaks the named bond, though a water may bind the centre too, and which leave the cluster's other bonds whole. So an attack by another of the molecules, on another bond or on a capping group may be faster. Most of that search ran on a quicker network that we taught to copy the potential, which then refined the lowest. All structures are closed shells, so no path by way of radicals, or of the solid's own electrons and holes, was searched.", "structures_and_vibrations": "B3LYP-D4 in PySCF, in a C-PCM continuum of water with SMD's radii (but at least 2 Å for metals), then converged the lowest candidates, followed each saddle downhill to both its ends by relaxations in short steps, and gave the vibrations, by differences of its forces. Its basis is def2-SVP on H to F, and def2-TZVP on heavier atoms without the main groups' f functions, with diffuse functions on N, chalcogens and halogens. Every structure, vibration and energy here is from DFT or beyond. ", "energies": "Final energies are single points by PySCF, in the def2-TZVPD basis with density fitting, in SMD's continuum of water at 25 °C, with SMD18's radii for Br and I and at least 2 Å for each metal. Elements past Kr have def2's scalar-relativistic core potentials, and there is no other relativity, no spin–orbit coupling and no counterpoise correction. The second continuum is C-PCM, with 1.2 times the van der Waals radii (1.32 Å for H, and at least 2.4 Å for metals) and no surface tensions. The values in a vacuum are on the same structures. There most ions with two or more negative charges don't bind their last electrons, which only the basis holds in. CCSD(T) is a composite estimate of its basis limit in a vacuum, with ωB97M-V's solvation energy added: Hartree–Fock in quadruple zeta, MP2's correlation extrapolated from triple and quadruple zeta (both by PySCF), and Psi4's DLPNO-CCSD(T) less its local MP2 in triple zeta, with its normal cut-offs, but for a tight one on pairs and looser ones on triples. The bases are jun-cc-pV(n+d)Z for H, B to F and Al to Cl, cc-pwCVnZ for the d block, and aug-cc-pwCVnZ less its highest diffuse shell for the heavier p block, with core potentials from Cu on. The d block's outer cores and the heavier p block's d shells are correlated, and other cores are frozen. On 14 small reactions of ours, the local approximation was 0.014 eV (0.6% of their mean size) from canonical CCSD(T) on average, and at most 0.04 eV (3%), and bound every complex a little too weakly.", "charges_and_bond_orders": "Charges, Wiberg's bond orders (both in intrinsic atomic orbitals) and frontier levels are ωB97M-V's in SMD. Atoms are numbered by their lines in that point's own structure, and angles are in degrees.", "free_energies": "A free energy adds to each method's energy the zero-point and thermal terms of a rigid rotor and harmonic oscillator, with Grimme's free-rotor entropy for soft modes, at 1 mol/L. Each state is the lowest arrangement that was found for it, with no symmetry number or entropy of conformers, so values are for one bond. Changes of conformer and of hydrogen bonds, the moves of protons away from an intermediate's centre or within the reactants' and products' complexes, and a metal's uptake of water are all taken to be fast.", "barriers_and_rates": "The barrier is the largest rise in free energy along the path, from the separate reactants, their complex, or any intermediate that is reached before that rise's top. B3LYP-D4, with estimated thermal terms, judges which minima off the path are so reached. But where such a minimum seemed deep enough to raise the barrier, and its way in lay within about 30 kJ/mol of that top, ωB97M-V at 25 °C settles it for all methods. Every method's barrier is along the path that is lowest by ωB97M-V, which needn't be its own lowest. Rates are Eyring's, with no tunnelling or recrossing. The continuum is that of pure water at 25 °C at every temperature, which is a rough stand-in for a hot or concentrated bath, and its own entropy is counted in the energy. Bringing molecules together costs a gas's entropy here, so a barrier from the separate reactants probably grows too fast with temperature, by roughly 15 kJ/mol in 100 K, and these rates give no reliable activation energy."}, "known_errors": "These calculations missed their check against measurements, in every method. On 31 measured rates of molecules in water, ωB97M-V's barriers are 13 kJ/mol (17%) off on average, which is over a hundredfold in rate. It orders 49 of 53 clearly different pairs of molecules' rates rightly, but its differences are about as far off as the measured ones are large. Against 19 etch rates of Si, Ge and their compounds, each taken as one site's barrier, it's 27 kJ/mol (30%) off, and orders only 16 of 21 clear pairs rightly, so it doesn't predict selectivities. Its 22 activation energies are 30 kJ/mol (51%) too low on average. No molecule tested an oxidation, fluoride's attack on Si, or any bond of Si or Ge but Si–O, and nothing tested HfO₂, ZrO₂, a low-k film or any III–V compound but AlN. For Si–Si and Si–H bonds, ωB97M-V's barriers are 4 kJ/mol (5%) off on average against five etch rates of silicon, in baths with no oxidant. In our own tests, three new searches in place of the one, with an earlier and less thorough way of following them up, moved 102 barriers by 4 kJ/mol (6%) on average, 13 of them by over 10, and by at most 26. Converging and vibrating the structures again in a triple-zeta basis on every atom moved 21 smaller cases' barriers by 1.2 kJ/mol (1.4%) on average, and by at most 4. The forces leave out the grid's response. Adding it, on a finer grid, moved 34 structures' free energies by 0.3 kJ/mol on average (0.4% of a typical barrier), and by at most 3.", "separate_reactants": {"about": "The zero of every level is the cluster alone at 1 mol/L, and the etchant together with its waters at 27.7 mol/L, which is pure water's 55.3 shared among such clusters, each in the continuum.", "cluster": {"centre": "Si2", "centre's_charge": 1.56, "centre's_neighbours": [{"atoms": "Si2–Si5", "group": "SiH₃, which leaves", "length_ang": 2.341, "bond_order": 0.9, "charge": 0.3}, {"atoms": "Si2–O1", "group": "OH", "length_ang": 1.649, "bond_order": 0.74, "charge": -0.91, "hydrogen_bonds_accepted": 0, "angle_from_the_leaving_atom": 114}, {"atoms": "Si2–O3", "group": "OH", "length_ang": 1.648, "bond_order": 0.76, "charge": -0.91, "hydrogen_bonds_accepted": 0, "angle_from_the_leaving_atom": 105}, {"atoms": "Si2–O4", "group": "OH", "length_ang": 1.649, "bond_order": 0.74, "charge": -0.91, "hydrogen_bonds_accepted": 0, "angle_from_the_leaving_atom": 114}], "highest_filled_eV": -10.131, "lowest_empty_eV": 0.69}, "etchant_with_its_waters": {"molecules": "2 H₂O", "highest_filled_eV": -11.431}}, "mechanism": "associative: the centre takes a new group, and the bond breaks afterwards", "lowest_path_found": [{"point": "the reactants' complex", "molecules": "Si₂H₆O₃ + 2 H₂O", "free_energy_at_25_C_kJ_per_mol": {"ωB97M-V": 12.4, "PBE0-D3(BJ)": 7.8, "r²SCAN-D4": 6.0, "LC-ωPBE-D3(BJ)": 14.4, "CCSD(T)": 13.9, "ωB97M-V in C-PCM": 10.7}, "energy_without_thermal_terms_by_ωB97M-V_kJ_per_mol": -33.0, "centre": "Si2", "centre's_charge": 1.58, "centre's_neighbours": [{"atoms": "Si2–Si5", "group": "SiH₃, which leaves", "length_ang": 2.347, "bond_order": 0.88, "charge": 0.26}, {"atoms": "Si2–O1", "group": "OH", "length_ang": 1.643, "bond_order": 0.75, "charge": -0.94, "hydrogen_bonds_accepted": 0, "angle_from_the_leaving_atom": 111}, {"atoms": "Si2–O3", "group": "OH", "length_ang": 1.644, "bond_order": 0.75, "charge": -0.95, "hydrogen_bonds_accepted": 0, "angle_from_the_leaving_atom": 110}, {"atoms": "Si2–O4", "group": "OH", "length_ang": 1.648, "bond_order": 0.75, "charge": -0.91, "hydrogen_bonds_accepted": 0, "angle_from_the_leaving_atom": 113}]}, {"point": "saddle 1", "what": "Between the two ends of its descents, Si2–O6 forms.", "unstable_mode_per_cm": "98i", "that_mode_mostly_changes": ["Si2–O6"], "free_energy_at_25_C_kJ_per_mol": {"ωB97M-V": 65.3, "PBE0-D3(BJ)": 68.0, "r²SCAN-D4": 62.2, "LC-ωPBE-D3(BJ)": 70.6, "CCSD(T)": 71.0, "ωB97M-V in C-PCM": 66.1}, "energy_without_thermal_terms_by_ωB97M-V_kJ_per_mol": 20.6, "note": "By ωB97M-V, with the thermal terms, it lies under a neighbouring minimum, and so is no barrier from that side.", "centre": "Si2", "centre's_charge": 1.55, "centre's_neighbours": [{"atoms": "Si2–Si5", "group": "SiH₃, which leaves", "length_ang": 2.397, "bond_order": 0.85, "charge": 0.2}, {"atoms": "Si2–O1", "group": "OH", "length_ang": 1.67, "bond_order": 0.72, "charge": -0.91, "hydrogen_bonds_accepted": 0, "angle_from_the_leaving_atom": 101}, {"atoms": "Si2–O3", "group": "OH", "length_ang": 1.67, "bond_order": 0.72, "charge": -0.91, "hydrogen_bonds_accepted": 0, "angle_from_the_leaving_atom": 101}, {"atoms": "Si2–O4", "group": "OH", "length_ang": 1.672, "bond_order": 0.71, "charge": -0.91, "hydrogen_bonds_accepted": 0, "angle_from_the_leaving_atom": 101}, {"atoms": "Si2–O6", "group": "OH₂", "length_ang": 2.194, "bond_order": 0.23, "charge": -0.72, "hydrogen_bonds_accepted": 0, "angle_from_the_leaving_atom": 178}], "other_imaginary_modes_counted_as_real_per_cm": ["9i"]}, {"point": "intermediate 1", "what": "an adduct", "molecules": "Si₂H₈O₄ + H₂O", "free_energy_at_25_C_kJ_per_mol": {"ωB97M-V": 65.9, "PBE0-D3(BJ)": 67.8, "r²SCAN-D4": 62.4, "LC-ωPBE-D3(BJ)": 70.7, "CCSD(T)": 71.6, "ωB97M-V in C-PCM": 66.8}, "energy_without_thermal_terms_by_ωB97M-V_kJ_per_mol": 18.4, "centre": "Si2", "centre's_charge": 1.56, "centre's_neighbours": [{"atoms": "Si2–Si5", "group": "SiH₃, which leaves", "length_ang": 2.42, "bond_order": 0.83, "charge": 0.19}, {"atoms": "Si2–O1", "group": "OH", "length_ang": 1.678, "bond_order": 0.71, "charge": -0.92, "hydrogen_bonds_accepted": 0, "angle_from_the_leaving_atom": 99}, {"atoms": "Si2–O3", "group": "OH", "length_ang": 1.675, "bond_order": 0.71, "charge": -0.92, "hydrogen_bonds_accepted": 0, "angle_from_the_leaving_atom": 99}, {"atoms": "Si2–O4", "group": "OH", "length_ang": 1.676, "bond_order": 0.71, "charge": -0.92, "hydrogen_bonds_accepted": 0, "angle_from_the_leaving_atom": 99}, {"atoms": "Si2–O6", "group": "OH₂", "length_ang": 2.062, "bond_order": 0.28, "charge": -0.71, "hydrogen_bonds_accepted": 0, "angle_from_the_leaving_atom": 178}]}, {"point": "saddle 2", "what": "Between the two ends of its descents, Si2–Si5 breaks and H8 moves from O1 to O7.", "unstable_mode_per_cm": "132i", "that_mode_mostly_changes": ["Si2–Si5", "O1–H8", "O7–H8"], "free_energy_at_25_C_kJ_per_mol": {"ωB97M-V": 112.5, "PBE0-D3(BJ)": 113.2, "r²SCAN-D4": 107.4, "LC-ωPBE-D3(BJ)": 129.5, "CCSD(T)": 128.6, "ωB97M-V in C-PCM": 123.6}, "energy_without_thermal_terms_by_ωB97M-V_kJ_per_mol": 77.6, "centre": "Si2", "centre's_charge": 1.89, "centre's_neighbours": [{"atoms": "Si2–Si5", "group": "SiH₃, which leaves", "length_ang": 3.296, "bond_order": 0.2, "charge": -0.28}, {"atoms": "Si2–O1", "group": "OH", "length_ang": 1.695, "bond_order": 0.6, "charge": -0.8, "hydrogen_bonds_accepted": 1, "angle_from_the_leaving_atom": 177}, {"atoms": "Si2–O3", "group": "OH", "length_ang": 1.639, "bond_order": 0.75, "charge": -0.91, "hydrogen_bonds_accepted": 0, "angle_from_the_leaving_atom": 81}, {"atoms": "Si2–O4", "group": "OH", "length_ang": 1.642, "bond_order": 0.75, "charge": -0.91, "hydrogen_bonds_accepted": 0, "angle_from_the_leaving_atom": 81}, {"atoms": "Si2–O6", "group": "OH", "length_ang": 1.641, "bond_order": 0.75, "charge": -0.91, "hydrogen_bonds_accepted": 0, "angle_from_the_leaving_atom": 81}], "other_changing_bonds": [{"atoms": "O1–H8", "length_ang": 1.297, "bond_order": 0.33}, {"atoms": "O7–H8", "length_ang": 1.126, "bond_order": 0.49}], "other_imaginary_modes_counted_as_real_per_cm": ["11i"]}, {"point": "intermediate 2", "what": "an intermediate with the bond broken and a new group on the centre", "molecules": "SiH₄O₄ + SiH₃⁻ + H₃O⁺", "free_energy_at_25_C_kJ_per_mol": {"ωB97M-V": 99.3, "PBE0-D3(BJ)": 97.5, "r²SCAN-D4": 90.4, "LC-ωPBE-D3(BJ)": 117.4, "CCSD(T)": 112.9, "ωB97M-V in C-PCM": 111.2}, "energy_without_thermal_terms_by_ωB97M-V_kJ_per_mol": 60.6, "centre": "Si2", "centre's_charge": 1.96, "centre's_neighbours": [{"atoms": "Si2–Si5", "group": "SiH₃, which leaves", "length_ang": 4.228, "bond_order": 0, "charge": -0.22}, {"atoms": "Si2–O1", "group": "OH", "length_ang": 1.629, "bond_order": 0.77, "charge": -0.91, "hydrogen_bonds_accepted": 0, "angle_from_the_leaving_atom": 155}, {"atoms": "Si2–O3", "group": "OH", "length_ang": 1.632, "bond_order": 0.75, "charge": -0.91, "hydrogen_bonds_accepted": 0, "angle_from_the_leaving_atom": 95}, {"atoms": "Si2–O4", "group": "OH", "length_ang": 1.613, "bond_order": 0.81, "charge": -0.94, "hydrogen_bonds_accepted": 0, "angle_from_the_leaving_atom": 43}, {"atoms": "Si2–O7", "group": "OH", "length_ang": 1.671, "bond_order": 0.65, "charge": -0.85, "hydrogen_bonds_accepted": 1, "angle_from_the_leaving_atom": 79}]}, {"point": "saddle 3", "what": "Between the two ends of its descents, H10 moves from O4 to Si5 and H17 moves from O6 to O7.", "unstable_mode_per_cm": "1081i", "that_mode_mostly_changes": ["O4–H10", "Si5–H10"], "free_energy_at_25_C_kJ_per_mol": {"ωB97M-V": 106.7, "PBE0-D3(BJ)": 100.8, "r²SCAN-D4": 88.2, "LC-ωPBE-D3(BJ)": 119.9, "CCSD(T)": 121.5, "ωB97M-V in C-PCM": 120.7}, "energy_without_thermal_terms_by_ωB97M-V_kJ_per_mol": 76.3, "centre": "Si2", "centre's_charge": 1.93, "centre's_neighbours": [{"atoms": "Si2–Si5", "group": "SiH₃, which leaves", "length_ang": 4.146, "bond_order": 0, "charge": 0.0}, {"atoms": "Si2–O1", "group": "OH", "length_ang": 1.64, "bond_order": 0.75, "charge": -0.92, "hydrogen_bonds_accepted": 0, "angle_from_the_leaving_atom": 153}, {"atoms": "Si2–O3", "group": "OH", "length_ang": 1.642, "bond_order": 0.73, "charge": -0.92, "hydrogen_bonds_accepted": 0, "angle_from_the_leaving_atom": 100}, {"atoms": "Si2–O4", "group": "OH", "length_ang": 1.591, "bond_order": 0.91, "charge": -1.02, "hydrogen_bonds_accepted": 0, "angle_from_the_leaving_atom": 39}, {"atoms": "Si2–O7", "group": "OH", "length_ang": 1.689, "bond_order": 0.61, "charge": -0.83, "hydrogen_bonds_accepted": 1, "angle_from_the_leaving_atom": 81}], "other_changing_bonds": [{"atoms": "O4–H10", "length_ang": 1.209, "bond_order": 0.41}, {"atoms": "Si5–H10", "length_ang": 1.863, "bond_order": 0.52}, {"atoms": "O6–H17", "length_ang": 1.078, "bond_order": 0.56}, {"atoms": "O7–H17", "length_ang": 1.386, "bond_order": 0.26}]}, {"point": "the products' complex", "molecules": "SiH₄O₄ + SiH₄ + H₂O", "free_energy_at_25_C_kJ_per_mol": {"ωB97M-V": -99.2, "PBE0-D3(BJ)": -81.1, "r²SCAN-D4": -95.1, "LC-ωPBE-D3(BJ)": -86.4, "CCSD(T)": -93.7, "ωB97M-V in C-PCM": -99.0}, "energy_without_thermal_terms_by_ωB97M-V_kJ_per_mol": -134.0, "centre": "Si2", "centre's_charge": 1.95, "centre's_neighbours": [{"atoms": "Si2–Si5", "group": "SiH₄, which leaves", "length_ang": 4.215, "bond_order": 0, "charge": 0.58}, {"atoms": "Si2–O1", "group": "OH", "length_ang": 1.622, "bond_order": 0.78, "charge": -0.93, "hydrogen_bonds_accepted": 0}, {"atoms": "Si2–O3", "group": "OH", "length_ang": 1.64, "bond_order": 0.74, "charge": -0.92, "hydrogen_bonds_accepted": 0}, {"atoms": "Si2–O4", "group": "OH", "length_ang": 1.639, "bond_order": 0.74, "charge": -0.92, "hydrogen_bonds_accepted": 0}, {"atoms": "Si2–O7", "group": "OH", "length_ang": 1.64, "bond_order": 0.74, "charge": -0.92, "hydrogen_bonds_accepted": 0}]}], "barrier": {"at_25_C_kJ_per_mol": {"ωB97M-V": 112.5, "PBE0-D3(BJ)": 113.2, "r²SCAN-D4": 107.4, "LC-ωPBE-D3(BJ)": 129.5, "CCSD(T)": 128.6, "ωB97M-V in C-PCM": 123.6}, "range_over_the_methods_kJ_per_mol": 22.1, "that_range_as_percent_of_ωB97M-V's_barrier": 20, "by_ωB97M-V_it_runs": "from the separate reactants to saddle 2", "its_parts_by_ωB97M-V_kJ_per_mol": {"energy_in_a_vacuum": 157.8, "the_continuum": -80.2, "zero_point_energy": 0.0, "thermal_enthalpy": -2.2, "minus_T_times_entropy": 37.1}, "the_same_rise_by_the_structures'_B3LYP-D4_kJ_per_mol": 130.4}, "rates": [{"celsius": 25, "barrier_by_ωB97M-V_kJ_per_mol": 112.5, "log10_of_the_rate_per_second_in_pure_water": {"ωB97M-V": -6.9, "PBE0-D3(BJ)": -7.0, "r²SCAN-D4": -6.0, "LC-ωPBE-D3(BJ)": -9.9, "CCSD(T)": -9.7, "ωB97M-V in C-PCM": -8.9}}, {"celsius": 80, "barrier_by_ωB97M-V_kJ_per_mol": 119.9, "log10_of_the_rate_per_second_in_pure_water": {"ωB97M-V": -4.9, "PBE0-D3(BJ)": -5.0, "r²SCAN-D4": -4.1, "LC-ωPBE-D3(BJ)": -7.4, "CCSD(T)": -7.2, "ωB97M-V in C-PCM": -6.5}}, {"celsius": 160, "barrier_by_ωB97M-V_kJ_per_mol": 130.7, "log10_of_the_rate_per_second_in_pure_water": {"ωB97M-V": -2.8, "PBE0-D3(BJ)": -2.9, "r²SCAN-D4": -2.2, "LC-ωPBE-D3(BJ)": -4.8, "CCSD(T)": -4.7, "ωB97M-V in C-PCM": -4.1}}], "net_reaction": {"about": "That bond's reaction with the neutral reagent, between separate molecules in the continuum with no explicit water, each at 1 mol/L but for water, which is pure. Against eight measured equilibria, ωB97M-V's net reactions are 28 kJ/mol (109%) too favourable for the four in which HF replaces a borate's OH, and 6 (47%) off on average for the rest.", "smiles": "O + O[Si](O)(O)[SiH3] >> O[Si](O)(O)O + [SiH4]", "free_energy_at_25_C_kJ_per_mol": {"ωB97M-V": -129.6, "PBE0-D3(BJ)": -109.9, "r²SCAN-D4": -124.5, "LC-ωPBE-D3(BJ)": -115.9, "CCSD(T)": -125.7, "ωB97M-V in C-PCM": -133.7}, "energy_without_thermal_terms_by_ωB97M-V_kJ_per_mol": -115.5}, "other_saddles_or_held_points": {"about": "These are the structures' own B3LYP-D4 energies, with no thermal terms, above the reactants' complex. None is on the paths above.", "list": [{"between": ["the products' complex", "intermediate 1"], "is_a_saddle": true, "energy_kJ_per_mol": 140.4, "changing_bonds_ang": ["Si–Si 3.08"]}, {"between": ["the reactants' complex", "the products' complex"], "is_a_saddle": true, "energy_kJ_per_mol": 150.0, "changing_bonds_ang": ["Si–Si 3.10"]}]}, "starts_in_the_search": 8192, "series": ["Si–SiH₃, with OH or SiH₃ on the centre, in which what changes is the number of SiH₃ groups on the centre", "Si–SiH₃, with H or OH on the centre, in which what changes is the number of OH groups on the centre", "Si–SiH₃, with OH or F on the centre, in which what changes is the number of F groups on the centre", "M(OH)₃–M′H₃, in which what changes is the elements M and M′", "Si(OH)₃ bound to a larger piece of Si or SiGe, in which what changes is the group that leaves", "Si(OH)₃ bound to a substituted Si, in which what changes is the group that leaves", "Si(OH)₃ bound to a dopant, in which what changes is the group that leaves", "Si(OH)₃–SiH₃ with each etchant"], "structures_ang": {"the separate cluster": ["O -1.732 -1.015 0.006", "Si -0.203 -0.495 -0.323", "O 0.936 -1.598 0.124", "O -0.298 -0.325 -1.960", "Si 0.374 1.481 0.791", "H -1.951 -1.254 0.920", "H 0.886 -2.505 -0.220", "H 0.492 -0.037 -2.441", "H 0.319 1.281 2.263", "H -0.574 2.564 0.421", "H 1.750 1.904 0.418"], "the reactants' complex": ["O 1.347 0.911 0.854", "Si 0.948 -0.683 0.835", "O -0.495 -0.977 1.566", "O 2.135 -1.363 1.754", "Si 0.912 -1.511 -1.360", "O -0.616 2.438 -0.323", "O -2.459 0.448 0.365", "H 0.706 1.530 0.427", "H -1.286 -0.535 1.155", "H 2.124 -2.323 1.887", "H 0.656 -2.977 -1.376", "H 2.199 -1.257 -2.061", "H -0.174 -0.848 -2.133", "H -0.786 3.307 0.074", "H -0.487 2.614 -1.269", "H -1.910 1.197 0.040", "H -2.814 0.029 -0.435"], "saddle 1": ["O -1.633 0.912 1.093", "Si -0.549 -0.010 0.219", "O -0.295 0.426 -1.373", "O 0.788 -0.561 1.058", "Si -1.788 -2.043 -0.061", "O 0.550 1.876 0.432", "O 3.004 1.700 -0.710", "H -2.454 0.462 1.343", "H -0.592 -0.219 -2.031", "H 0.773 -1.502 1.288", "H -1.945 -2.796 1.219", "H -1.131 -2.978 -1.022", "H -3.167 -1.804 -0.581", "H 1.455 1.818 0.028", "H 0.694 2.107 1.363", "H 2.935 1.811 -1.672", "H 3.358 0.803 -0.595"], "intermediate 1": ["O -1.440 0.166 -0.110", "Si 0.146 0.348 0.406", "O 1.283 -0.702 -0.236", "O 0.635 1.891 0.842", "Si -0.059 -0.622 2.613", "O 0.380 1.179 -1.467", "O -0.274 -0.475 -3.460", "H -2.044 -0.204 0.550", "H 1.494 -1.466 0.320", "H 0.713 2.045 1.794", "H 0.193 -2.095 2.628", "H 0.900 -0.036 3.599", "H -1.418 -0.436 3.209", "H -0.152 1.981 -1.593", "H 0.132 0.562 -2.212", "H 0.475 -1.041 -3.707", "H -0.964 -1.094 -3.174"], "saddle 2": ["O -0.574 0.144 1.907", "Si 0.080 -0.321 0.414", "O -0.310 1.052 -0.392", "O -0.796 -1.675 0.107", "Si 1.300 -1.088 -2.550", "O 1.651 -0.548 0.832", "O -1.934 2.088 2.401", "H -1.298 1.191 2.157", "H -0.043 1.051 -1.326", "H -0.525 -2.109 -0.721", "H 0.762 -2.236 -3.393", "H 1.158 0.017 -3.590", "H 2.785 -1.363 -2.741", "H 2.194 -0.870 0.093", "H -0.528 -0.463 2.662", "H -2.556 2.252 1.667", "H -1.366 2.879 2.469"], "intermediate 2": ["O -2.312 -2.311 0.883", "Si -0.949 -1.562 0.400", "O 0.117 -2.796 0.314", "O -1.179 -0.722 -0.958", "Si 1.316 1.068 -2.015", "O 0.268 1.930 1.199", "O -0.437 -0.453 1.541", "H -3.122 -1.792 1.000", "H 1.022 -2.618 0.018", "H -0.398 -0.186 -1.355", "H 1.276 2.091 -3.140", "H 1.640 2.100 -0.907", "H 2.754 0.606 -2.192", "H -0.516 2.506 1.112", "H 0.763 1.963 0.324", "H -0.189 -0.764 2.428", "H -0.055 0.942 1.348"], "saddle 3": ["O -2.312 -2.268 0.840", "Si -0.924 -1.540 0.360", "O 0.125 -2.802 0.410", "O -1.022 -0.727 -1.005", "Si 1.255 1.070 -2.013", "O 0.280 1.906 1.279", "O -0.454 -0.431 1.545", "H -3.126 -1.743 0.844", "H 1.039 -2.647 0.128", "H -0.113 -0.048 -1.423", "H 1.038 2.023 -3.163", "H 1.655 2.084 -0.937", "H 2.623 0.515 -2.330", "H -0.494 2.497 1.211", "H 0.773 1.972 0.419", "H -0.283 -0.749 2.446", "H -0.062 0.889 1.391"], "the products' complex": ["O 0.472 0.225 -1.018", "Si -1.044 0.801 -1.042", "O -0.844 2.375 -0.629", "O -2.071 -0.003 -0.049", "Si 1.463 0.167 2.287", "O 0.944 -2.414 -0.952", "O -1.807 0.629 -2.483", "H 0.620 -0.758 -1.013", "H -1.618 2.957 -0.659", "H -1.861 -0.032 0.896", "H -0.001 0.399 2.233", "H 1.785 -1.140 1.665", "H 1.894 0.147 3.708", "H 1.095 -2.659 -0.025", "H 0.185 -2.953 -1.228", "H 2.174 1.257 1.579", "H -1.386 1.002 -3.271"]}, "run_times": ["search by a learned potential (OrbMol-v2) plus a model of solvation, 2 runs (11 to 17 atoms): 36 to 1,215 s each on 16 vCPUs (AMD EPYC).", "convergence of saddles, with the descents to their ends, by B3LYP-D4 in C-PCM water, in PySCF, 6 runs (17 atoms): 251 to 583 s each on 4 vCPUs (AMD EPYC, Intel Xeon).", "relaxation of the lowest candidates by B3LYP-D4 in C-PCM water, in PySCF, 9 runs (3 to 17 atoms): 15 to 342 s each on 4 vCPUs (AMD EPYC, Intel Xeon).", "vibrations by B3LYP-D4 in C-PCM water, in PySCF, 7 runs (17 atoms): 112 to 223 s each on 16 vCPUs (AMD EPYC, Intel Xeon).", "def2-TZVPD single points in PySCF, in four functionals in SMD water, and in ωB97M-V also in C-PCM and a vacuum, 14 runs (3 to 17 atoms): 18 to 322 s each on 4 vCPUs (AMD EPYC, Intel Xeon).", "vibrations by B3LYP-D4 in C-PCM water, in PySCF, 5 runs (3 to 11 atoms): 7 to 167 s each on 4 vCPUs (AMD EPYC).", "search by a learned potential (OrbMol-v2) plus a model of solvation, 4 runs (3 to 9 atoms): 10 to 208 s each on 4 vCPUs (AMD EPYC)."]}